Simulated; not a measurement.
{"material": "Au(111) on YOF(0001) (rhombohedral oxyfluoride structure)", "family": "metal films on oxides and halides", "design": {"metal": "Au(111)", "substrate": "YOF(0001)"}, "interface": "Au(111) on YOF(0001) (rhombohedral oxyfluoride structure)", "metal_structure": "fcc", "model": "A clean film on a clean face, at 0 K. It is strained to a common cell with at least six of its atoms to a layer, and never to a smaller one or a multiple of that, even where the two lattices match, so it usually meets the face at many different sites. The work of adhesion is the work to part them, or twice the metal's surface energy if that is less. The contact angle follows from it by the Young–Dupré equation.", "method": "r²SCAN+rVV10 with PAW at 450 eV, in the DFT code. The learned potential PET-MAD searched for the face's reconstruction and the film's placing, and DFT relaxed the lowest that it found, with the ceramic's lower half held and the film's outer layers rigid. There is no dipole correction. Each material's crystal and surface energy, and an insulator's band edges, were calculated once beforehand, and aren't among this design's timed runs.", "check_against_measurements": {"summary": "The work of adhesion was compared with published wetting, mostly read at second hand (Harding 1970, Ogino 1973, Li 1992, Gladkikh 2015, and others). Nearly all is of liquid drops, whose works were divided by 0.78, the median ratio of the liquids' measured tensions to the calculated surface energies. On 46 pairs, changes were 0.73 J/m² off, against 0.84 for predicting none, but changes of substrate alone were no better than predicting none, and Fe, Co and Ni on silica came out about 1 J/m² too low. So the least change is supported only for a change of metal. A single contact angle, fitted to all pairs, does better, at 0.60. Pairs that reacted in the laboratory were left out, though some are allowed here, such as Ti on MgO. The angle was not scored, and the height and the barrier are unchecked. Three pairs that were found later, on Y₂O₃ and BaTiO₃, were missed by 0.4 to 0.6 J/m², and leave those figures nearly as they are. Only 16 of the listed crystals were compared, so the rest are unchecked, as are films of Sb, Bi and compounds.", "properties": {"work of adhesion": {"bar": "missed, with an error in a change of 0.73 J/m² where at most 0.45 was allowed, and 73% of signs right where 80% were needed", "least_change_taken_as_resolved": "0.8 J/m²"}}, "failed": {"a work of adhesion's change between two substrates": "an error in a change of 0.68 J/m², against a bar of 0.45 and 0.60 for predicting no change"}}, "work_of_adhesion_J_per_m2": 0.46, "work_to_part_J_per_m2": 0.46, "work_to_part_before_sides_relax_J_per_m2": 0.46, "work_to_part_by_PET_MAD_J_per_m2": 0.12, "given_back_as_sides_relax_J_per_m2": {"film": 0.0, "ceramic": 0.0}, "contact_angle_degrees": 129, "metal_surface_energy_J_per_m2": 1.22, "ceramic_surface_energy_mean_of_both_faces_J_per_m2": 0.68, "first_layer_above_highest_ceramic_atom_angstrom": 2.73, "first_layer_to_nearest_ceramic_atom": {"Au–F": {"least_angstrom": 2.85, "mean_angstrom": 3.09, "film_atoms": 7, "film_atoms_near_the_least": 4, "near_means_within_angstrom": 0.35}, "Au–Y": {"least_angstrom": 3.85, "mean_angstrom": 4.04, "film_atoms": 7, "film_atoms_near_the_least": 6, "near_means_within_angstrom": 0.35}, "Au–O": {"least_angstrom": 4.33, "mean_angstrom": 4.53, "film_atoms": 7, "film_atoms_near_the_least": 7, "near_means_within_angstrom": 0.35}}, "in_the_top_angstrom_of_a_cell_of_the_bare_face": "1 F", "area_angstrom2": 49.7, "film_principal_strains": [-0.0129, -0.0129], "angle_as_laid_between_film_shortest_in_plane_bond_and_face_shortest_repeat_degrees": 19.1, "k_mesh": [4, 4, 1], "electron_barrier_with_HSE06_edges_eV": 4.0, "ceramic_HSE06_gap_on_its_mesh_eV": 6.66, "barrier_range_over_the_middle_atoms_eV": 0.07, "barrier_definition": "The bulk's HSE06 conduction edge, lined up on the electrostatic potential at the slab's middle atoms, less the slab's r²SCAN+rVV10 Fermi level. The range is the span of those atoms' line-ups. That span is between single sites of a thin, relaxed slab, and isn't the mean's error. In 173 test designs the innermost atoms alone moved the mean by at most about 0.25 eV.", "bulk_HSE06_and_r2SCAN_edges_seconds_on_16_CPUs": 13, "crystals": ["YOF is indexed in R-3m, with a = 3.786 Å, c = 18.834 Å, as DFT relaxed it. It started from the Crystallography Open Database's entry 2106385, which PET-MAD relaxed first."], "structure_relaxed_by_PET_MAD": {"cell_angstrom": [[3.786, 6.558, 0.0], [-7.572, 0.0, 0.0], [0.0, 0.0, 32.469]], "elements": ["F", "F", "F", "F", "Y", "Y", "Y", "Y", "O", "O", "O", "O", "O", "O", "O", "O", "Y", "Y", "Y", "Y", "F", "F", "F", "F", "F", "F", "F", "F", "Y", "Y", "Y", "Y", "O", "O", "O", "O", "O", "O", "O", "O", "Y", "Y", "Y", "Y", "F", "F", "F", "F", "Au", "Au", "Au", "Au", "Au", "Au", "Au", "Au", "Au", "Au", "Au", "Au", "Au", "Au", "Au", "Au", "Au", "Au", "Au", "Au", "Au", "Au", "Au", "Au", "Au", "Au", "Au", "Au"], "positions_angstrom": [[-0.001, 6.556, 5.5], [-1.894, 3.278, 5.5], [-3.787, 6.556, 5.5], [-5.68, 3.278, 5.5], [-1.894, 1.092, 6.562], [-0.0, 4.37, 6.562], [-5.68, 1.092, 6.562], [-3.786, 4.37, 6.562], [-0.001, 2.185, 7.126], [1.892, 5.464, 7.126], [-3.787, 2.185, 7.126], [-1.894, 5.464, 7.126], [-1.893, 1.092, 8.813], [-0.0, 4.371, 8.813], [-5.679, 1.092, 8.813], [-3.786, 4.371, 8.813], [-0.0, 2.185, 9.375], [1.893, 5.464, 9.375], [-3.786, 2.185, 9.375], [-1.893, 5.464, 9.375], [-3.786, 0.0, 10.426], [-1.893, 3.279, 10.426], [0.0, 0.0, 10.426], [1.893, 3.279, 10.426], [-0.001, 2.187, 11.832], [1.892, 5.465, 11.832], [-3.786, 2.186, 11.832], [-1.894, 5.464, 11.831], [-0.002, 6.558, 12.882], [-1.895, 3.278, 12.884], [3.784, 6.557, 12.882], [1.89, 3.278, 12.882], [-1.894, 1.092, 13.452], [-0.002, 4.371, 13.451], [-5.681, 1.092, 13.448], [-3.788, 4.37, 13.451], [-0.001, 6.558, 15.144], [-1.895, 3.278, 15.146], [3.785, 6.556, 15.144], [1.89, 3.278, 15.143], [-1.895, 1.092, 15.715], [-0.002, 4.371, 15.714], [-5.681, 1.092, 15.714], [-3.789, 4.371, 15.714], [-0.001, 2.179, 16.784], [1.89, 5.463, 16.77], [-3.795, 2.188, 16.784], [-1.89, 5.469, 16.784], [-1.912, 3.299, 19.643], [-2.447, 0.492, 19.621], [0.788, 4.24, 19.622], [-4.62, 2.363, 19.625], [-1.367, 6.112, 19.625], [-7.319, 1.422, 19.626], [-4.075, 5.166, 19.622], [-0.833, 4.562, 22.13], [-1.375, 1.749, 22.129], [1.87, 5.498, 22.129], [-3.54, 3.625, 22.129], [-4.079, 0.812, 22.121], [-6.241, 2.689, 22.121], [-3.0, 6.435, 22.121], [0.244, 5.821, 24.601], [-0.297, 3.011, 24.601], [-0.837, 0.201, 24.601], [-2.46, 4.884, 24.601], [-3.001, 2.074, 24.601], [-5.164, 3.948, 24.601], [-5.705, 1.137, 24.601], [-1.919, 3.323, 26.968], [-2.46, 0.513, 26.968], [0.785, 4.26, 26.968], [-4.623, 2.386, 26.968], [-1.378, 6.134, 26.968], [-7.328, 1.45, 26.968], [-4.083, 5.197, 26.968]]}, "structure_relaxed_by_DFT": {"cell_angstrom": [[3.786, 6.558, 0.0], [-7.572, 0.0, 0.0], [0.0, 0.0, 32.469]], "elements": ["F", "F", "F", "F", "Y", "Y", "Y", "Y", "O", "O", "O", "O", "O", "O", "O", "O", "Y", "Y", "Y", "Y", "F", "F", "F", "F", "F", "F", "F", "F", "Y", "Y", "Y", "Y", "O", "O", "O", "O", "O", "O", "O", "O", "Y", "Y", "Y", "Y", "F", "F", "F", "F", "Au", "Au", "Au", "Au", "Au", "Au", "Au", "Au", "Au", "Au", "Au", "Au", "Au", "Au", "Au", "Au", "Au", "Au", "Au", "Au", "Au", "Au", "Au", "Au", "Au", "Au", "Au", "Au"], "positions_angstrom": [[-0.001, 6.556, 5.5], [-1.894, 3.278, 5.5], [-3.787, 6.556, 5.5], [-5.68, 3.278, 5.5], [-1.894, 1.092, 6.562], [-0.0, 4.37, 6.562], [-5.68, 1.092, 6.562], [-3.786, 4.37, 6.562], [-0.001, 2.185, 7.126], [1.892, 5.464, 7.126], [-3.787, 2.185, 7.126], [-1.894, 5.464, 7.126], [-1.893, 1.092, 8.813], [-0.0, 4.371, 8.813], [-5.679, 1.092, 8.813], [-3.786, 4.371, 8.813], [-0.0, 2.185, 9.375], [1.893, 5.464, 9.375], [-3.786, 2.185, 9.375], [-1.893, 5.464, 9.375], [-3.786, 0.0, 10.426], [-1.893, 3.279, 10.426], [0.0, 0.0, 10.426], [1.893, 3.279, 10.426], [-0.0, 2.186, 11.795], [1.893, 5.464, 11.795], [-3.786, 2.186, 11.795], [-1.893, 5.464, 11.795], [0.0, 6.557, 12.84], [-1.893, 3.278, 12.842], [3.786, 6.557, 12.84], [1.893, 3.279, 12.84], [-1.892, 1.093, 13.406], [-0.0, 4.372, 13.406], [-5.679, 1.093, 13.404], [-3.786, 4.371, 13.406], [0.0, 6.558, 15.09], [-1.893, 3.278, 15.095], [3.787, 6.556, 15.09], [1.892, 3.278, 15.09], [-1.892, 1.09, 15.656], [0.002, 4.373, 15.656], [-5.679, 1.092, 15.652], [-3.788, 4.372, 15.656], [0.003, 2.179, 16.695], [1.893, 5.464, 16.689], [-3.792, 2.186, 16.694], [-1.889, 5.47, 16.695], [-1.887, 3.286, 19.422], [-2.423, 0.48, 19.424], [0.813, 4.223, 19.422], [-4.598, 2.354, 19.418], [-1.336, 6.099, 19.418], [-7.295, 1.403, 19.419], [-4.047, 5.154, 19.424], [-0.822, 4.55, 21.866], [-1.361, 1.74, 21.866], [1.883, 5.487, 21.872], [-3.525, 3.612, 21.866], [-4.067, 0.801, 21.861], [-6.228, 2.677, 21.861], [-2.986, 6.425, 21.861], [0.224, 5.832, 24.259], [-0.317, 3.022, 24.259], [-0.858, 0.211, 24.259], [-2.48, 4.895, 24.259], [-3.021, 2.085, 24.259], [-5.184, 3.958, 24.259], [-5.725, 1.148, 24.259], [-1.939, 3.334, 26.626], [-2.48, 0.524, 26.626], [0.765, 4.271, 26.626], [-4.644, 2.397, 26.626], [-1.398, 6.144, 26.626], [-7.348, 1.46, 26.626], [-4.103, 5.208, 26.626]]}, "run_times": ["search of a film's placings with PET-MAD (76 atoms): 64 s on 16 vCPUs (AMD EPYC).", "r²SCAN+rVV10 relaxation of a slab, 5 runs (28 to 76 atoms): 23 to 224 s each on 16 vCPUs (AMD EPYC).", "r²SCAN+rVV10 levels of a slab (76 atoms): 82 s on 16 vCPUs (Intel Xeon)."]}